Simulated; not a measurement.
{"formula": "NaInSn2F8", "space_group": "P2/m", "property": "relaxed structure and formation energy", "method": {"name": "r²SCAN+rVV10", "program": "dft", "known_error": "On layered crystals in our tests, it missed measured formation enthalpies by 0.08 eV per atom and volumes by 1.9% on average; but in 131 F-rich crystals, r²SCAN+rVV10, mostly without a U, made every volume smaller than the measured one, by 6% on average. Its competing phases and elements may have used any of our builds. Put on one zero, their energies agreed within 0.13 meV per atom in nine of ten, but about one magnetic run in fifty ended in another state."}, "notes": ["The values with spin–orbit coupling rest on a further run, with no atom moved. All the others leave it out.", "The hull is built from a list of measured and predicted phases of these elements, in the same method. Most of those were relaxed by a learned potential and then loosely by DFT, which in a few left the potential's cell as it was.", "A label such as F1 counts that element's sites, in the structure's order.", "The formation energy is relative to bcc Na, fcc In, grey Sn and F₂ molecules.", "Our list of phases has no other structure of this formula, so none was compared.", "The gap of a halide in r²SCAN+rVV10 is typically 25 to 35% too narrow, by our tests."], "structure": {"cell": {"a": 5.945, "b": 3.997, "c": 7.668, "beta": 92.77}, "sites": [["Na", "1a", 0, 0, 0], ["In", "1c", 0, 0, 0.5], ["Sn", "2n", 0.4654, 0.5, 0.7517], ["F", "2m", 0.1689, 0, 0.2793], ["F", "2m", 0.2869, 0, 0.7167], ["F", "2n", 0.1933, 0.5, 0.5414], ["F", "2n", 0.2435, 0.5, 0.9533]], "relaxed_in": "r²SCAN+rVV10", "before_relaxation": {"source": "a calculated one from the Alexandria database", "space_group": "P-1", "cell": {"a": 4.174, "b": 5.832, "c": 7.829, "alpha": 86.77, "beta": 89.68, "gamma": 86.27}, "sites": [["Na", "1a", 0, 0, 0], ["In", "1b", 0, 0, 0.5], ["Sn", "2i", 0.4887, 0.5154, 0.7554], ["F", "2i", 0.0332, 0.1856, 0.7192], ["F", "2i", 0.0418, 0.2797, 0.2862], ["F", "2i", 0.4504, 0.7918, 0.5236], ["F", "2i", 0.457, 0.7445, 0.9668]]}}, "values": {"formation_energy_eV_per_atom": -2.615, "energy_above_hull_meV_per_atom": 76, "cohesive_energy_eV_per_atom": 4.1, "band_gap_eV": 3.17, "gap_is_direct": false, "least_direct_gap_eV": 3.25, "density_g_per_cm3": 4.81, "volume_Å3_per_atom": 15.16, "magnetic_order": "none", "formation_energy_with_spin_orbit_eV_per_atom": -2.608, "band_gap_with_spin_orbit_eV": 3.17, "least_direct_gap_with_spin_orbit_eV": 3.25, "dimensions_of_bonding": 2, "is_polar": false, "nearest_neighbours_Å": {"In–F": 2.01, "Sn–F": 2.08, "Na–F": 2.32}, "neighbours": {"Na": "8 F (2 at 2.32, 4 at 2.50 and 2 at 2.83 Å)", "In": "8 F (2 at 2.01 and 6 at 2.32 Å, the nearest two 180° apart)", "Sn": "5 F (4 at 2.08 to 2.27 and 1 at 2.78 Å) [2 more F at 2.97 Å]", "F1": "1 In at 2.01 Å and 1 Na at 2.32 Å", "F2": "2 Sn at 2.27 Å, 1 In at 2.32 Å and 1 Na at 2.83 Å", "F3": "1 Sn at 2.23 Å and 2 In at 2.32 Å", "F4": "2 Sn at 2.08 and 2.78 Å and 2 Na at 2.50 Å"}, "shortest_distances_of_other_pairs_Å": {"Sn–Sn": 3.81, "Na–In": 3.83, "In–Sn": 3.85, "Na–Sn": 3.97, "Na–Na": 4.0, "In–In": 4.0}, "lowest_mixture_of_other_formulas": [{"formula": "NaInF4", "space_group": "P2_1", "share_of_atoms": 0.5, "formation_energy_eV_per_atom": -2.937, "structure_is_from": "our own calculations"}, {"formula": "SnF2", "space_group": "Pbcn", "share_of_atoms": 0.5, "formation_energy_eV_per_atom": -2.446, "structure_is_from": "our own calculations"}], "energy_above_that_mixture_meV_per_atom": 76}, "notes_on_the_results": {"notes": ["DFT reaches this structure both by itself and after a learned potential has taken the relaxation's first steps. No distortion of lower symmetry was looked for, except any that an order of spins or orbitals brings, so the crystal may be unstable against one.", "The crystal's relaxation began in space group P-1 with 12 atoms in the primitive cell, and ended within 0.03 Å of the higher symmetry of space group P2/m.", "Through its 8 F, Na shares edges with 2 Na, 2 In and 4 Sn, and corners with 4 Sn. Through its 8 F, In shares edges with 2 Na, 2 In and 4 Sn. Through its 5 F, Sn shares edges with 2 Na, 2 In and 1 Sn, and corners with 2 Na and 2 Sn (Sn–F–Sn 123°).", "The strongest bonds, judged by their lengths, form layers, and the shortest contact between those is Sn–F at 2.78 Å.", "The SnF₂ in the mixture lies 5 meV per atom below a measured form, which is in space group C2/c (COD 1523455).", "No moments survive from a start with parallel spins.", "The band gap is indirect, from a point near k = (0.28, 0.5, −0.03) to the zone-boundary point k = (0.5, 0, 0). The least direct gap lies at the zone-boundary point k = (0.5, 0, 0). Here k is in the reciprocal axes of the conventional cell."]}, "run_times": {"relaxation_and_ground_state": ["The learned potential PET-MAD, first guess at the structure, which DFT may not use (12 atoms): 11 s on 4 vCPUs (AMD EPYC).", "r²SCAN+rVV10 single point, 2 runs (12 atoms, 48 k-points, spin-polarised): 5 to 10 s each on 16 vCPUs (Intel Xeon).", "r²SCAN+rVV10 single point (12 atoms, 36 k-points): 7 s on 4 vCPUs (Intel Xeon).", "r²SCAN+rVV10 relaxation, 5 runs (12 atoms): from 6 s (48 k-points, 2 steps) to 19 s (48 k-points, 10 steps) on 16 vCPUs (Intel Xeon), summing to 63 s.", "r²SCAN+rVV10 single point with band energies, 2 runs (12 atoms, 48 k-points): 5 s (bands at 38 k-points) and 7 s (bands at 187 k-points) on 16 vCPUs (Intel Xeon).", "r²SCAN+rVV10 single point with band energies (12 atoms, 48 k-points, bands at 15 k-points): 10 s on 4 vCPUs (Intel Xeon).", "r²SCAN+rVV10+SOC single point with band energies (12 atoms, 36 k-points, bands at 13 k-points): 10 s on 16 vCPUs (Intel Xeon).", "Together these used 29 vCPU-minutes."]}}